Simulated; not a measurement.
{"formula": "CeAlH6", "space_group": "R-3m", "property": "effective masses", "method": {"name": "r²SCAN without spin–orbit coupling or phonons, as the bare bands' conductivity masses, averaged over each edge's carriers at 300 K", "program": "The DFT code and BoltzTraP2 26.3.1", "known_error": "Our tests don't cover masses that fail their checks, or that are from a gap under 0.1 eV."}, "notes": ["The remaining notes are on the crystal's structure and ground state.", "r²SCAN leaves the 4f electron of trivalent Ce at the Fermi level, which can make an insulator a metal. A partly filled 4f shell has several states in r²SCAN, and a calculation can end in one that is up to 0.1 eV per atom above the lowest.", "Beside the open 4f shell of trivalent Ce, Eu or Yb, the gap in r²SCAN usually opens at the 4f levels, and was 4 to 8 times too narrow in our tests on five oxides.", "r²SCAN can choose the wrong magnetic order, or give one to a crystal that really has none."], "caution": "Some of these results are doubtful; see the notes after them.", "structure": {"cell": {"a": 6.449, "c": 6.233}, "sites": [["Ce", "3a", 0, 0, 0], ["Al", "3b", 0, 0, 0.5], ["H", "18h", 0.1183, 0.8817, 0.6765]], "relaxed_in": "r²SCAN", "starting_structure": "a calculated one, made by putting other elements into a structure from the Materials Project or the Crystallography Open Database and relaxing it with the learned potential PET-OMat"}, "values": {"electron_mass_mₑ": null, "hole_mass_mₑ": null}, "ground_state": {"method": "r²SCAN", "program": "dft", "energy_above_hull_meV_per_atom": 0, "magnetic_order": "antiferromagnetic", "kind_of_order_is_decided_in_this_method": false}, "notes_on_the_results": {"notes": ["Carrier masses, by BoltzTraP2 on the DFT code's bands in r²SCAN without spin–orbit coupling, whose gap is 0.73 eV. They are averaged over the carriers in all of a band edge's valleys at 300 K, with one relaxation time, and over magnetic domains. The figures in these notes are only a guide, and aren't given as values.", "Electrons: 8.20 mₑ in the ab plane and 8.82 along c, with a harmonic mean of 8.40. Their density-of-states mass, with all bands and valleys, is 14.2 mₑ. At the edge's own wavevector, the next band of its spin lies 0.30 eV higher. Among the states within 0.1 eV of the edge, that vertical distance falls to about 0.06 eV.", "Holes: 9.97 mₑ in the ab plane and 19.8 along c, with a harmonic mean of 11.9. Their density-of-states mass, with all bands and valleys, is 8.14 mₑ. At the edge's own wavevector, the next band of its spin lies 2.52 eV lower. Among the states within 0.1 eV of the edge, that vertical distance falls to about 1.80 eV.", "The magnetic cell is twice as large as the crystal's primitive cell. That folds the bands, so the next band can be the same one, brought from another wavevector.", "The interpolation failed our checks on a uniform k-mesh of 352 points, so these masses are from one of 2,640, with any finer points near the band edges.", "These masses aren't settled, since they fail our usual checks: the k-points miss the bottom of a valley that lies at or near a band edge; an interpolated band edge lies 54 meV from the calculated one.", "The remaining notes are on the crystal's structure and ground state.", "The magnetic order is undecided, since the states that were compared may fill their orbitals differently.", "In its magnetic order, a distortion strains the crystal by up to 0.2%, which is averaged out in the structure that is given."]}, "run_times": {"this_property": ["r²SCAN single point with band energies, 36 runs (16 atoms, 400 k-points, spin-polarised): from 39 s (bands at 320 k-points) to 3.4 min (bands at 1,001 k-points) on 16 vCPUs, summing to 53 min.", "BoltzTraP2, band interpolation and Boltzmann transport (16 atoms, 12 bands, 440 irreducible k-points): 11 s on 4 vCPUs (AMD EPYC).", "BoltzTraP2, band interpolation and Boltzmann transport, 2 runs (16 atoms, 12 bands): 31 s (1,574 irreducible k-points) and 3.5 min (5,061 irreducible k-points) on 32 vCPUs.", "Together these used 16 vCPU-hours."]}}